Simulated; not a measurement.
{"formula": "C6H18MnN4Se3Sn", "space_group": "P-1", "property": "electric field gradients and quadrupole couplings", "method": {"name": "r²SCAN+rVV10", "program": "dft", "known_error": "In our tests on 74 crystals, none a known magnet or with a U, 83 quadrupole couplings lay typically 10% from the measured ones, but small ones can be far off, and in four salts with nearly degenerate d orbitals Fe's Mössbauer splittings were mostly 1.6 to 3 times too large."}, "notes": ["The gradients are for atoms at rest. Vzz is the tensor's principal value of largest size. A coupling is the size of eQVzz/h, for the isotope's tabulated quadrupole moment Q (Stone, IAEA, INDC(NDS)-0833, 2021). A site's number counts its element's sites in the structure's order.", "Spin–orbit coupling is left out, which can move the gradients at and beside Sn. In our tests it moved some heavy elements' by next to nothing, and Bi's in Bi₂Se₃ by over half.", "The gradients are those of the magnetic state, whose order, uneven filling of the orbitals or slight distortion can give a site a gradient or an asymmetry that the structure's symmetry forbids. Where it makes a site's atoms differ, the largest is given. An NQR line leaves out the hyperfine field of that order, which would split it.", "Our tests had no ²H, and no ¹⁴N in a molecule. Where water or a CH₃, NH₃ or NH₄ group turns, a measured coupling is an average, and can be far smaller.", "The remaining notes are on the crystal's structure and ground state.", "Without a U, the gap in r²SCAN+rVV10 of a compound with moments on an open d shell can be several times too narrow.", "r²SCAN+rVV10 can choose the wrong magnetic order, or give one to a crystal that really has none."], "caution": "Some of these results are doubtful; see the notes after them.", "structure": {"cell": {"a": 7.692, "b": 8.119, "c": 12.379, "alpha": 96.93, "beta": 105.54, "gamma": 107.49}, "sites": [["N", "2i", 0.0369, 0.1814, 0.2324], ["N", "2i", 0.2268, 0.8294, 0.643], ["N", "2i", 0.3333, 0.642, 0.8125], ["N", "2i", 0.3437, 0.1568, 0.795], ["H", "2i", 0.0206, 0.2481, 0.5054], ["H", "2i", 0.0249, 0.9518, 0.5899], ["H", "2i", 0.0665, 0.0666, 0.2277], ["H", "2i", 0.108, 0.2539, 0.1854], ["H", "2i", 0.1116, 0.4125, 0.3546], ["H", "2i", 0.1196, 0.554, 0.5923], ["H", "2i", 0.2107, 0.5339, 0.7957], ["H", "2i", 0.2531, 0.2815, 0.3984], ["H", "2i", 0.2302, 0.1989, 0.7941], ["H", "2i", 0.2557, 0.1908, 0.6264], ["H", "2i", 0.3013, 0.6569, 0.5349], ["H", "2i", 0.3519, 0.9724, 0.5333], ["H", "2i", 0.418, 0.5064, 0.6876], ["H", "2i", 0.4316, 0.6296, 0.8818], ["H", "2i", 0.4606, 0.2462, 0.8577], ["H", "2i", 0.4572, 0.2632, 0.2644], ["H", "2i", 0.5075, 0.2575, 0.6877], ["H", "2i", 0.5133, 0.9691, 0.6645], ["Mn", "2i", 0.2844, 0.896, 0.8439], ["Sn", "2i", 0.0999, 0.7088, 0.0974], ["C", "2i", 0.0283, 0.8177, 0.5859], ["C", "2i", 0.1068, 0.2762, 0.3532], ["C", "2i", 0.2569, 0.6619, 0.6122], ["C", "2i", 0.3712, 0.1567, 0.6809], ["C", "2i", 0.3723, 0.9789, 0.6254], ["C", "2i", 0.4013, 0.6335, 0.7121], ["Se", "2i", 0.0814, 0.7542, 0.2939], ["Se", "2i", 0.2349, 0.4567, 0.0574], ["Se", "2i", 0.2905, 0.9867, 0.0537]], "relaxed_in": "r²SCAN+rVV10", "starting_structure": "a measured one from the Crystallography Open Database"}, "values": {"sites": {"N1": {"Vzz_1e21_V_per_m2": -7.15, "asymmetry": 0.36, "isotope": "14N", "quadrupole_coupling_size_MHz": 3.53, "highest_NQR_line_MHz": 2.97}, "N2": {"Vzz_1e21_V_per_m2": -10.1, "asymmetry": 0.02, "isotope": "14N", "quadrupole_coupling_size_MHz": 5.0, "highest_NQR_line_MHz": 3.78}, "N3": {"Vzz_1e21_V_per_m2": -6.85, "asymmetry": 0.36, "isotope": "14N", "quadrupole_coupling_size_MHz": 3.38, "highest_NQR_line_MHz": 2.84}, "N4": {"Vzz_1e21_V_per_m2": -7.09, "asymmetry": 0.43, "isotope": "14N", "quadrupole_coupling_size_MHz": 3.5, "highest_NQR_line_MHz": 3.0}, "H1": {"Vzz_1e21_V_per_m2": 2.59, "asymmetry": 0.05, "isotope": "2H", "quadrupole_coupling_size_MHz": 0.179, "highest_NQR_line_MHz": 0.136}, "H2": {"Vzz_1e21_V_per_m2": 2.65, "asymmetry": 0.07, "isotope": "2H", "quadrupole_coupling_size_MHz": 0.183, "highest_NQR_line_MHz": 0.141}, "H3": {"Vzz_1e21_V_per_m2": 3.3, "asymmetry": 0.1, "isotope": "2H", "quadrupole_coupling_size_MHz": 0.228, "highest_NQR_line_MHz": 0.177}, "H4": {"Vzz_1e21_V_per_m2": 3.29, "asymmetry": 0.11, "isotope": "2H", "quadrupole_coupling_size_MHz": 0.228, "highest_NQR_line_MHz": 0.177}, "H5": {"Vzz_1e21_V_per_m2": 2.59, "asymmetry": 0.05, "isotope": "2H", "quadrupole_coupling_size_MHz": 0.179, "highest_NQR_line_MHz": 0.136}, "H6": {"Vzz_1e21_V_per_m2": 2.66, "asymmetry": 0.07, "isotope": "2H", "quadrupole_coupling_size_MHz": 0.184, "highest_NQR_line_MHz": 0.141}, "H7": {"Vzz_1e21_V_per_m2": 3.09, "asymmetry": 0.11, "isotope": "2H", "quadrupole_coupling_size_MHz": 0.214, "highest_NQR_line_MHz": 0.166}, "H8": {"Vzz_1e21_V_per_m2": 2.66, "asymmetry": 0.05, "isotope": "2H", "quadrupole_coupling_size_MHz": 0.184, "highest_NQR_line_MHz": 0.14}, "H9": {"Vzz_1e21_V_per_m2": 3.1, "asymmetry": 0.12, "isotope": "2H", "quadrupole_coupling_size_MHz": 0.214, "highest_NQR_line_MHz": 0.167}, "H10": {"Vzz_1e21_V_per_m2": 2.7, "asymmetry": 0.05, "isotope": "2H", "quadrupole_coupling_size_MHz": 0.187, "highest_NQR_line_MHz": 0.142}, "H11": {"Vzz_1e21_V_per_m2": 2.6, "asymmetry": 0.05, "isotope": "2H", "quadrupole_coupling_size_MHz": 0.18, "highest_NQR_line_MHz": 0.137}, "H12": {"Vzz_1e21_V_per_m2": 2.54, "asymmetry": 0.05, "isotope": "2H", "quadrupole_coupling_size_MHz": 0.175, "highest_NQR_line_MHz": 0.134}, "H13": {"Vzz_1e21_V_per_m2": 2.71, "asymmetry": 0.05, "isotope": "2H", "quadrupole_coupling_size_MHz": 0.187, "highest_NQR_line_MHz": 0.143}, "H14": {"Vzz_1e21_V_per_m2": 3.49, "asymmetry": 0.09, "isotope": "2H", "quadrupole_coupling_size_MHz": 0.241, "highest_NQR_line_MHz": 0.186}, "H15": {"Vzz_1e21_V_per_m2": 3.49, "asymmetry": 0.12, "isotope": "2H", "quadrupole_coupling_size_MHz": 0.241, "highest_NQR_line_MHz": 0.188}, "H16": {"Vzz_1e21_V_per_m2": 2.67, "asymmetry": 0.04, "isotope": "2H", "quadrupole_coupling_size_MHz": 0.184, "highest_NQR_line_MHz": 0.14}, "H17": {"Vzz_1e21_V_per_m2": 2.64, "asymmetry": 0.06, "isotope": "2H", "quadrupole_coupling_size_MHz": 0.183, "highest_NQR_line_MHz": 0.14}, "H18": {"Vzz_1e21_V_per_m2": 2.64, "asymmetry": 0.06, "isotope": "2H", "quadrupole_coupling_size_MHz": 0.182, "highest_NQR_line_MHz": 0.139}, "Mn": {"Vzz_1e21_V_per_m2": 3.17, "asymmetry": 0.55, "Vzz_axis": "at 85° to its shortest bond (to N)", "isotope": "55Mn", "quadrupole_coupling_size_MHz": 25.3, "highest_NQR_line_MHz": 7.21}, "Sn": {"Vzz_1e21_V_per_m2": -11.0, "asymmetry": 0.96}, "C1": {"Vzz_1e21_V_per_m2": 2.45, "asymmetry": 0.26}, "C2": {"Vzz_1e21_V_per_m2": 2.38, "asymmetry": 0.38}, "C3": {"Vzz_1e21_V_per_m2": 2.44, "asymmetry": 0.24}, "C4": {"Vzz_1e21_V_per_m2": 2.68, "asymmetry": 0.31}, "C5": {"Vzz_1e21_V_per_m2": 2.56, "asymmetry": 0.29}, "C6": {"Vzz_1e21_V_per_m2": 2.55, "asymmetry": 0.29}, "Se1": {"Vzz_1e21_V_per_m2": 37.8, "asymmetry": 0.08}, "Se2": {"Vzz_1e21_V_per_m2": -31.6, "asymmetry": 0.41}, "Se3": {"Vzz_1e21_V_per_m2": 34.0, "asymmetry": 0.13}}}, "ground_state": {"method": "r²SCAN+rVV10", "program": "dft", "energy_above_hull_meV_per_atom": 74, "magnetic_order": "antiferromagnetic"}, "notes_on_the_results": {"notes": ["By Löwdin's projections, Mn's d orbitals hold 5.28 electrons, and dxy + dx²−y² − (dxz + dyz)/2 − dz² is +0.03, with z along the axis of Vzz. These counts move charge from anions to cations, so they compare only between sites with like neighbours, and to about 0.03 electron. A positive imbalance makes Vzz more positive, but uneven p orbitals, which aren't counted, often outweigh it.", "Where the asymmetry is near 1, Vzz's sign and axis say little."]}, "run_times": {"this_property": ["r²SCAN+rVV10 single point with electric field gradients (66 atoms, 75 k-points, spin-polarised): 4.2 min on 16 vCPUs (AMD EPYC).", "r²SCAN+rVV10 single point (66 atoms, 75 k-points, spin-polarised): 4.7 min on 16 vCPUs (AMD EPYC).", "Together these used 2.4 vCPU-hours."]}}